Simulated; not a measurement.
{"formula": "Li2Ni3GaO8", "space_group": "C2/m", "property": "band gap", "method": {"name": "HSE06, without phonons or spin–orbit coupling", "program": "dft", "known_error": "In our tests on 44 magnetic insulators of 3d metals, HSE06 missed the measured gap, mostly an edge of absorption, by 0.7 eV on average, and was usually too wide."}, "notes": ["The least direct gap is taken within one spin.", "HSE06's band edges were sought on its k-mesh, at points where the ground state's bands lie at or near their edges, and where its own levels pointed to a narrower gap. So a place that symmetry doesn't fix is usually taken from those bands, and is only rough.", "HSE06 can hold up moments and open a false gap in a compound that is really a metal, as many with one d electron or a mixed valence are.", "Coordinates of k are in the reciprocal axes of the conventional cell.", "The remaining notes are on the crystal's structure and ground state.", "r²SCAN+U can choose the wrong magnetic order, or give one to a crystal that really has none.", "With a U, an order of the d orbitals can distort a crystal far more than it really does."], "values": {"band_gap_eV": 1.75, "gap_type": "indirect", "valence_top_at": "Γ", "conduction_bottom_at": "zone-boundary point k = (1, 0, 0)", "least_direct_gap_eV": 2.33, "least_direct_gap_at": "near k = (0.75, 0.33, −0.43)", "sizes_of_the_largest_moments_within_atomic_spheres_μB": {"Ni": 0.87}}, "structure": {"cell": {"a": 9.987, "b": 5.606, "c": 5.686, "beta": 124.41}, "sites": [["Li", "4i", 0.3875, 0, 0.1284], ["Ni", "2a", 0, 0, 0], ["Ni", "4f", 0.25, 0.25, 0.5], ["Ga", "2c", 0, 0, 0.5], ["O", "4i", 0.241, 0, 0.7111], ["O", "4i", 0.2531, 0, 0.2855], ["O", "8j", 0.0233, 0.2278, 0.2639]], "relaxed_in": "r²SCAN+U (U = 2.4 eV on Ni)", "starting_structure": "a calculated one, made by putting other elements into a structure from the Materials Project or the Crystallography Open Database and relaxing it with the learned potential PET-OMat"}, "ground_state": {"method": "r²SCAN+U", "program": "dft", "energy_above_hull_meV_per_atom": 13, "band_gap_eV": 0.48, "magnetic_order": "ferromagnetic"}, "notes_on_the_results": {"notes": ["Both edges belong to the majority spin.", "The remaining notes are on the crystal's structure and ground state.", "The crystal's relaxation began in space group R-3m with 14 atoms in the primitive cell, and didn't keep that symmetry."]}, "run_times": {"this_property": ["HSE06 single point with band energies (14 atoms, 60 k-points, bands at 4 k-points, spin-polarised): 38 s on 16 vCPUs (Intel Xeon)."]}}